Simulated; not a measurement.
{"property": "cleavage", "host": "TiSi2", "host_structure": "C54", "plane": "(1 0 0)", "series": ["The cleavage of C54 TiSi2", "The cleavage of C54 crystals on (1 0 0)"], "definition": "The work of separation is the energy to part the crystal at a cut, per unit area, and so is the sum of the two new faces' energies. The rigid one moves the two sides apart with no atom relaxed, and the traction is its slope with the opening. The cut is the one with the lowest relaxed work that was found in the plane's own cell, and the lowest work also counts any wider cell that was searched. Griffith's toughness is the stress intensity at which a sharp mode-I crack on this plane releases the lowest work, by anisotropic elasticity in plane strain. It is given as a range over the directions of the crack's front. It leaves out lattice trapping and plastic flow, so a ductile metal's real toughness is far higher. The z axis is the plane's normal, so a slab's upper face is (1 0 0).", "method": "r²SCAN in VASP 6.6.1 (a patched build), on 24 atoms that are 16.5 Å thick, in a cell of 4.78 × 4.88 Å at 61°, with about 12.5 Å of vacuum once they're apart. The learned potential PET-MAD ranked 7 cuts of the plane's own cell, and searched the lowest for other forms, in 130 relaxations from shakes and bursts of heat. It searched 3 doubled cells likewise, for reconstructions and stepped cuts, in 1092 more. r²SCAN then relaxed the starts that are listed, and every value and structure here is DFT's. No atom was added or removed, and a reconstruction of a longer period would be missed. Proposed forms in which a layer peels off were left out, since in a metastable crystal they begin another phase. So were clean faces on which the search's heat or hard shakes had put an atom on another element's site, or sunk one metal below another, which takes diffusion. The slab's middle, with 6 of its atoms, was held as in the crystal. The rest was relaxed on 25 k-points, and the energy is on 64 k-points, with Methfessel–Paxton smearing of 0.2 eV and, where its faces differ, a dipole correction. A relaxation had that only if the slab has a gap and its two vacuum levels differ by over 1 eV. The closed cell has the same points in the plane, and its cut was opened by lengthening its third vector, with fewer points along that as it opens, which can move the curve's tail by up to 3% of the work. All values are from plane waves to 600 eV and the PAW datasets Ti_sv_GW and Si. Stresses were corrected for the basis's Pulay stress. Moments, parallel on each face, were tried on any d elements among the atoms that lose bonds. A magnetic state is given if it's over 4 meV lower, so where moments are just setting in, a traction can be too high by a few per cent of the peak. PBEsol, RPBE and r²SCAN+rVV10 repeated the key energies, and the traction at r²SCAN's peak, as single points on its structures, strained to their own lattices, but for r²SCAN+rVV10, which is on r²SCAN's. The other functionals had the starting moments of r²SCAN's magnetic states, and tried no others. Bader's charges are from critic2. Neighbours are listed out to 3.07 Å, or to 1.22 times the nearest one's distance if that is more, and gaps are those on the k-mesh. There is no spin–orbit coupling, zero-point motion or temperature.", "known_errors": "The main method missed its check against published measurements, most of them taken from abstracts or at second hand: Griffith's toughness was off by 64% (1.3 MPa√m) at the median of 12 measured planes of metallic crystals, and too low in 9, as plastic flow adds to the real one, and the order was right in 60% of the pairs whose measurements differ by over 30%. The plane of lowest toughness was one that is seen to cleave most readily in 36 of 47 crystals. In a sample of planes, a finer k-mesh or a thicker slab moved the work by under 1%, but by 3% where a face reconstructs deeply. Single points in a second code, our DFT code, on the same structures gave most works within 2%, and all within about 4%. With dispersion a slab still attracts its images: twice the vacuum raised such functionals' works by up to 0.013 J/m², which is 3% of a layered crystal's. A harder search of the wider cells was then added wherever a wider form competes, except in metallic elements, but such a plane may have a still lower one. The traction is that of the cut of the lowest rigid work, and on the learned potential another cut's peak is over 10% lower in 4% of planes.", "doubts": ["Some of these results are doubtful; see the notes after them."], "rigid_work_of_separation_J_per_m2": {"r2SCAN": 4.15, "PBEsol": 4.62, "RPBE": 3.65, "r2SCAN+rVV10": 4.63}, "relaxed_work_of_separation_J_per_m2": {"r2SCAN": 3.83, "PBEsol": 4.43, "RPBE": 3.43, "r2SCAN+rVV10": 4.32}, "agreement_on_the_lowest_work": "The methods span 1 J/m², or 25% of their mean size.", "peak_traction_GPa": {"r2SCAN": 26.2, "PBEsol": 28.8, "RPBE": 24.6, "r2SCAN+rVV10": 27.2}, "agreement_on_the_traction": "The methods span 4.2 GPa, or 16% of their mean size.", "opening_at_the_peak_r2SCAN_ang": 0.71, "Griffith_toughness_r2SCAN_MPa_sqrt_m": [1.02, 1.09], "stiffness_along_the_normal_r2SCAN_GPa": 328, "cut": {"bonds_broken_in_the_cell": "2 Si–Si of 2.52 Å, 2 Si–Si of 2.68 Å, 4 Ti–Si of 2.74 Å, 2 Ti–Si of 2.78 Å", "outermost_atoms": "1 Si on both faces", "gap_between_its_atomic_planes_ang": 0.62, "bonds_broken_per_nm2": 49.1, "rigid_work_per_broken_bond_r2SCAN_eV": 0.53}, "perfect_crystal_r2SCAN": {"space_group": "Fddd (70)", "conventional_cell_to_which_the_indices_refer": {"a_ang": 8.234, "b_ang": 4.782, "c_ang": 8.514}, "atoms": [{"element": "Si", "neighbours_ang": "2 Si at 2.519, 2 Ti at 2.545, 1 Si at 2.678, 2 Ti at 2.740, 1 Ti at 2.778, 2 Si at 2.791", "bader_charge_e": -0.61}, {"element": "Ti", "neighbours_ang": "4 Si at 2.545, 4 Si at 2.740, 2 Si at 2.778", "bader_charge_e": 1.22}]}, "rigid_opening_r2SCAN": {"columns": ["opening_ang", "energy_J_per_m2", "traction_GPa"], "rows": ["0 | 0.0 | 0.07", "0.15 | 0.105 | 12.8", "0.3 | 0.361 | 20.4", "0.45 | 0.7 | 24.2", "0.6 | 1.079 | 25.9", "0.71 | 1.367 | 26.2", "0.8 | 1.603 | 26.1", "1.05 | 2.233 | 23.7", "1.4 | 2.966 | 17.6", "1.9 | 3.607 | 8.72", "2.6 | 3.938 | 2.5", "3.6 | 4.081 | 0.75", "apart | 4.146 | –"]}, "starts_on_the_coarser_mesh_r2SCAN": [{"start": "the rigid cut", "cut": {"bonds_broken_in_the_cell": "2 Si–Si of 2.52 Å, 4 Ti–Si of 2.55 Å, 4 Ti–Si of 2.78 Å, 4 Si–Si of 2.79 Å", "outermost_atoms": "1 Si on both faces", "shape": "the sides interlock by 0.62 Å"}, "work_J_per_m2": 5.31}, {"start": "the rigid cut", "work_J_per_m2": 3.96}, {"start": "the rigid cut", "cut": {"bonds_broken_in_the_cell": "2 Ti–Si of 2.55 Å, 1 Si–Si of 2.68 Å, 2 Ti–Si of 2.74 Å, 3 Ti–Si of 2.78 Å, 2 Si–Si of 2.79 Å", "outermost_atoms": "1 Si on the upper face and 1 Ti on the lower", "gap_between_its_atomic_planes_ang": 0.72}, "work_J_per_m2": 4.61}, {"start": "the potential's lowest", "work_J_per_m2": 3.85}, {"start": "the potential's lowest", "work_J_per_m2": 3.86}, {"start": "the potential's lowest", "cut": {"bonds_broken_in_the_cell": "2 Ti–Si of 2.55 Å, 1 Si–Si of 2.68 Å, 2 Ti–Si of 2.74 Å, 3 Ti–Si of 2.78 Å, 2 Si–Si of 2.79 Å", "outermost_atoms": "1 Si on the upper face and 1 Ti on the lower", "gap_between_its_atomic_planes_ang": 0.72}, "work_J_per_m2": 4.44}, {"start": "a trial of moments", "work_J_per_m2": 3.83, "ended": "as the one given"}, {"start": "a trial of moments", "work_J_per_m2": 3.83}, {"start": "a shake of the best", "work_J_per_m2": 3.83}], "relaxed_slab_r2SCAN": {"work_function_eV": 4.41, "moment_muB_per_cell": 0.94, "outermost_atoms_of_either_face": [{"element": "Si", "depth_ang": 0.0, "moved_outwards_ang": -0.16, "moved_sideways_ang": 0.74, "neighbours_ang": "1 Si at 2.392, 1 Si at 2.520, 1 Ti at 2.580, 1 Ti at 2.658, 1 Ti at 2.719", "bader_charge_e": -0.53, "moment_muB": 0.01}, {"element": "Ti", "depth_ang": 0.62, "moved_outwards_ang": -0.06, "moved_sideways_ang": 0.1, "neighbours_ang": "1 Si at 2.545, 2 Si at 2.580, 2 Si at 2.659, 1 Si at 2.672, 1 Si at 2.763, 1 Ti at 3.082", "bader_charge_e": 1.24, "moment_muB": 0.28}, {"element": "Si", "depth_ang": 1.39, "moved_outwards_ang": -0.11, "moved_sideways_ang": 0.06, "neighbours_ang": "1 Si at 2.392, 1 Si at 2.420, 1 Si at 2.534, 1 Ti at 2.545, 1 Si at 2.568, 1 Ti at 2.581, 1 Ti at 2.614, 1 Ti at 2.757", "bader_charge_e": -0.67, "moment_muB": 0.0}, {"element": "Si", "depth_ang": 1.8, "moved_outwards_ang": 0.1, "moved_sideways_ang": 0.05, "neighbours_ang": "1 Si at 2.420, 1 Si at 2.520, 1 Si at 2.534, 2 Ti at 2.574, 1 Ti at 2.660, 1 Ti at 2.672, 1 Si at 2.820, 1 Ti at 2.855, 1 Si at 2.918", "bader_charge_e": -0.64, "moment_muB": 0.0}], "structure": {"cell_ang": [[4.782, 0.0, 0.0], [2.391, 4.257, 0.0], [0.0, 0.0, 28.3]], "atoms_ang": ["Si 1.758 -2.610 6.408", "Ti 2.349 -0.094 7.029", "Si 3.647 -2.143 7.798", "Si 2.343 -4.276 8.205", "Ti 3.567 -6.389 9.021", "Si 4.792 -4.284 9.790", "Si 3.589 -2.148 10.366", "Ti 4.773 -0.010 11.060", "Si 5.980 -2.133 11.820", "Si 4.782 -4.257 12.426", "Ti 5.977 -6.386 13.146", "Si 7.172 -4.257 13.865", "Si 5.977 -2.129 14.484", "Ti 7.172 0.000 15.204", "Si 8.368 -2.129 15.924", "Si 7.175 -4.262 16.529", "Ti 8.359 -6.396 17.290", "Si 9.566 -4.276 17.983", "Si 8.378 -2.155 18.559", "Ti 9.544 -0.003 19.329", "Si 10.710 -2.148 20.144", "Si 9.624 -4.271 20.551", "Ti 10.717 -6.479 21.321", "Si 12.516 -4.738 21.942"]}}, "notes_on_the_results": {"doubts": ["From either of two starts, a single point for PBEsol's value kept under half the moments of the state that it repeats, so it may be another magnetic state's.", "r²SCAN gave the host's atoms at the faces moments of up to 0.28 μB, though the crystal isn't a magnet. It tends to overstate metals' magnetism."]}, "run_times": ["r²SCAN relaxation of the crystal, in VASP (6 atoms): 535 s on 32 vCPUs (AMD EPYC).", "a search of cuts and their faces on the learned potential PET-MAD (24 atoms): 227 s on 16 vCPUs (Intel Xeon).", "r²SCAN relaxation of a slab, in VASP, 8 runs (24 atoms): 521 to 1,593 s each on 32 vCPUs (AMD EPYC, Intel Xeon).", "r²SCAN trial of moments, in VASP (24 atoms): 609 s on 32 vCPUs (AMD EPYC).", "r²SCAN relaxation of a slab, from a shake, in VASP (24 atoms): 1,729 s on 32 vCPUs (AMD EPYC).", "r²SCAN single point of a slab, in VASP, 5 runs (24 atoms): 254 to 1,644 s each on 32 vCPUs (AMD EPYC, Intel Xeon).", "r²SCAN single point of the closed cell, in VASP (24 atoms): 413 s on 32 vCPUs (AMD EPYC).", "r²SCAN single point of a partly opened cut, in VASP, 11 runs (24 atoms): 302 to 611 s each on 32 vCPUs (AMD EPYC, Intel Xeon).", "PBEsol relaxation of the crystal, in VASP (6 atoms): 117 s on 32 vCPUs (AMD EPYC).", "PBEsol single point of the closed cell, in VASP (24 atoms): 160 s on 32 vCPUs (Intel Xeon).", "PBEsol single point of a slab, in VASP, 3 runs (24 atoms): 411 to 950 s each on 32 vCPUs (AMD EPYC).", "PBEsol single point of a partly opened cut, in VASP (24 atoms): 373 s on 32 vCPUs (AMD EPYC).", "RPBE relaxation of the crystal, in VASP (6 atoms): 116 s on 32 vCPUs (Intel Xeon).", "RPBE single point of the closed cell, in VASP (24 atoms): 225 s on 32 vCPUs (AMD EPYC).", "RPBE single point of a slab, in VASP, 3 runs (24 atoms): 375 to 1,547 s each on 32 vCPUs (AMD EPYC, Intel Xeon).", "RPBE single point of a partly opened cut, in VASP (24 atoms): 363 s on 32 vCPUs (AMD EPYC).", "r²SCAN+rVV10 single point of the closed cell, in VASP (24 atoms): 298 s on 32 vCPUs (AMD EPYC).", "r²SCAN+rVV10 single point of a slab, in VASP, 2 runs (24 atoms): 619 to 1,256 s each on 32 vCPUs (AMD EPYC).", "r²SCAN+rVV10 single point of a partly opened cut, in VASP (24 atoms): 831 s on 32 vCPUs (Intel Xeon).", "a search of faces in a wider cell on the learned potential PET-MAD, 6 runs (48 atoms): 476 to 959 s each on 16 vCPUs (AMD EPYC, Intel Xeon).", "r²SCAN phonons and stiffness of the unstrained crystal, in VASP (36 atoms): 5,038 s on 32 vCPUs (AMD EPYC)."]}